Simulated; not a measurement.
{"formula": "KAuBr4", "space_group": "P2_1/c", "property": "electric field gradients and quadrupole couplings", "method": {"name": "r²SCAN+rVV10", "program": "dft", "known_error": "These runs use's own PAW data, which differ from the ground state's."}, "notes": ["The gradients are for atoms at rest. Vzz is the tensor's principal value of largest size. A coupling is the size of eQVzz/h, for the isotope's tabulated quadrupole moment Q (Stone, IAEA, INDC(NDS)-0833, 2021). A site's number counts its element's sites in the structure's order.", "Spin–orbit coupling is left out, which can move the gradients at and beside Au. In our tests it moved some heavy elements' by next to nothing, and Bi's in Bi₂Se₃ by over half."], "caution": "Some of these results are doubtful; see the notes after them.", "values": {"sites": {"K": {"Vzz_1e21_V_per_m2": -0.66, "asymmetry": 0.49, "isotope": "39K", "quadrupole_coupling_size_MHz": 0.964, "highest_NQR_line_MHz": 0.501}, "Au1": {"Vzz_1e21_V_per_m2": 2.37, "asymmetry": 0.32, "Vzz_axis": "at 81° to its shortest bond (to Br)", "isotope": "197Au", "quadrupole_coupling_size_MHz": 31.4, "highest_NQR_line_MHz": 16.0}, "Au2": {"Vzz_1e21_V_per_m2": -1.76, "asymmetry": 0.94, "Vzz_axis": "towards a neighbouring Br", "isotope": "197Au", "quadrupole_coupling_size_MHz": 23.3, "highest_NQR_line_MHz": 13.3}, "Br1": {"Vzz_1e21_V_per_m2": 57.8, "asymmetry": 0.08, "isotope": "79Br", "quadrupole_coupling_size_MHz": 432, "highest_NQR_line_MHz": 216}, "Br2": {"Vzz_1e21_V_per_m2": 58.3, "asymmetry": 0.06, "isotope": "79Br", "quadrupole_coupling_size_MHz": 435, "highest_NQR_line_MHz": 218}, "Br3": {"Vzz_1e21_V_per_m2": 58.3, "asymmetry": 0.05, "isotope": "79Br", "quadrupole_coupling_size_MHz": 435, "highest_NQR_line_MHz": 218}, "Br4": {"Vzz_1e21_V_per_m2": 59.7, "asymmetry": 0.07, "isotope": "79Br", "quadrupole_coupling_size_MHz": 445, "highest_NQR_line_MHz": 223}}}, "structure": {"cell": {"a": 8.97, "b": 6.611, "c": 12.769, "beta": 97.94}, "sites": [["K", "4e", 0.204, 0.0581, 0.6805], ["Au", "2a", 0, 0, 0], ["Au", "2b", 0.5, 0, 0], ["Br", "4e", 0.0973, 0.5561, 0.6871], ["Br", "4e", 0.1417, 0.7037, 0.9542], ["Br", "4e", 0.328, 0.2337, 0.4242], ["Br", "4e", 0.4925, 0.6591, 0.3261]], "relaxed_in": "r²SCAN+rVV10", "starting_structure": "a measured one from the Crystallography Open Database"}, "ground_state": {"method": "r²SCAN+rVV10", "program": "dft", "energy_above_hull_meV_per_atom": 0, "magnetic_order": "none"}, "notes_on_the_results": {"notes": ["By Löwdin's projections in the DFT code, Au1's d orbitals hold 9.37 electrons, and dxy + dx²−y² − (dxz + dyz)/2 − dz² is −0.46, with z along the axis of Vzz; Au2's d orbitals hold 9.36 electrons, and dxy + dx²−y² − (dxz + dyz)/2 − dz² is +0.26, with z along the axis of Vzz. These counts move charge from anions to cations, so they compare only between sites with like neighbours, and to about 0.03 electron. A positive imbalance makes Vzz more positive, but uneven p orbitals, which aren't counted, often outweigh it.", "The gradient at Au1 and Au2 is less sure than the known error says. Those of linear gold(I) were 11 to 38% too small, and those of square-planar gold(III) up to 1.9 mm/s off, most of all where the measured one is near zero.", "Where the asymmetry is near 1, Vzz's sign and axis say little.", "The remaining notes are on the crystal's structure and ground state.", "In our tests on compounds of Rh, Ir, Pd, Pt or Au with oxygen or a halogen, so narrow a gap in r²SCAN+rVV10 was typically 45 to 65% narrower than HSE06's, which may itself be too wide."]}, "run_times": {"this_property": ["r²SCAN+rVV10 single point with electric field gradients (24 atoms, 60 k-points): 65 s on 4 vCPUs (Intel Xeon).", "r²SCAN+rVV10 single point (24 atoms, 60 k-points): 24 s on 16 vCPUs (AMD EPYC).", "Together these used 11 vCPU-minutes."]}}